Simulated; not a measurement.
{"formula": "CaLa3Al8", "space_group": "R3m", "property": "orbital make-up of the electronic states", "method": {"name": "r²SCAN, with Löwdin's projections of the states", "program": "our DFT code", "known_error": "In our tests on 61 crystals, our DFT code and VASP agreed within 0.05 eV on a centre and 1 point on a share nine times in ten, but another choice of orbitals often changes a share by 10 to 60% of itself, and typically moves a centre by 0.1 eV, or by 0.3 for an early metal's d and 0.7 for a metal's p."}, "notes": ["Our DFT code projects the states on free atoms' orbitals, made orthogonal by Löwdin's method, and our own script averages over energy, so counts and shares are approximate.", "A shell's centre is the mean energy of the middle 80% of its filled states, over all its element's atoms, and its marks are the means around their 10% and 90% points. Its count includes its share of the bonds, so a formally empty shell has one too.", "Energies are from the Fermi level, and states are counted down to −12 eV, or −17 for La 5d and Al 3p. A shell may have gaps between its marks, so its centre is a mean and needn't be a level. Weight in a distant band can pull a mark far out, and the centre too.", "Densities of states are of both spins, and are converged to about 5%, except beside narrow peaks and in dips. Those at the Fermi level are averaged over about 0.1 eV, so beside a steep edge they take in its tail.", "The rest of the states lies in shells that aren't named, such as most elements' outer s, or in no orbital, as between the atoms. Most metals' empty p shells aren't projected on, so their neighbours' counts and shares take in part of that weight.", "The empty d shell of Ca is projected on for the shares, and not for the counts.", "The d shells of Ca and La are wide enough to take in part of the neighbours' states, so their weight in the filled states and at the Fermi level can be too high.", "The f shell of La is empty in the free atom, so its count is mixed in from other states, and its weight in the filled states and at the Fermi level depends much on the projection."], "values": {"filled_shells": {"La 5d": {"electrons_per_atom": 2.4, "centre_eV": -2.07, "lower_mark_eV": -5.4, "upper_mark_eV": -0.3}, "La 4f": {"electrons_per_atom": 0.2, "centre_eV": -1.36, "lower_mark_eV": -3.8, "upper_mark_eV": -0.2}, "Al 3p": {"electrons_per_atom": 2.2, "centre_eV": -2.8, "lower_mark_eV": -6.8, "upper_mark_eV": -0.6}}, "states_at_the_fermi_level_per_eV_per_atom": 0.68, "mean_states_per_eV_per_atom_in_ranges_from_the_fermi_level": {"−1.5 to 0 eV": 0.48, "−0.3 to 0 eV": 0.5, "0 to 0.3 eV": 0.6, "0 to 1.5 eV": 0.63}, "shares_at_the_fermi_level_percent": {"Al 3p": 44, "La 5d": 36, "Ca 3d": 6, "La 4f": 4, "the rest": 9}, "states_at_the_fermi_level_per_eV_per_atom_of_its_element": {"Ca 3d": 0.51, "La 5d": 0.99, "La 4f": 0.12, "Al 3p": 0.45}}, "structure": {"cell": {"a": 5.721, "c": 28.073}, "sites": [["Ca", "3a", 0, 0, 0], ["La", "3a", 0, 0, 0.1241], ["La", "3a", 0, 0, 0.4994], ["La", "3a", 0, 0, 0.6253], ["Al", "3a", 0, 0, 0.3125], ["Al", "3a", 0, 0, 0.812], ["Al", "9b", 0.1666, 0.8334, 0.3953], ["Al", "9b", 0.1669, 0.8331, 0.896]], "relaxed_in": "r²SCAN", "starting_structure": "a calculated one from the Alexandria database"}, "ground_state": {"method": "r²SCAN", "program": "our DFT code", "energy_above_hull_meV_per_atom": 4, "magnetic_order": "none"}, "notes_on_the_results": {"notes": ["Within 1.5 eV of the Fermi level the density of states, per eV and atom and averaged over about 0.1 eV, is highest (1.00) at the upper end of that range. Within 1.5 eV of the Fermi level it is lowest (0.29) at +0.30 eV."]}, "run_times": {"this_property": ["Our DFT code, r²SCAN single point with density of states, 2 runs (12 atoms, 7×7×7 k-mesh, 14×14×14 k-mesh for the density of states): 69 to 78 s each on 16 vCPUs (AMD EPYC).", "Of these, the runs added for the analysis of the shells (methods run: r²SCAN) used 18 vCPU-minutes.", "Of these, the runs added for the analysis of the Fermi level (methods run: r²SCAN) used 21 vCPU-minutes.", "A calculation may also rest on runs that weren't added for it."]}}